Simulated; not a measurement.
{"property": "core-level binding energies and their shifts (XPS)", "surface": "bare monoclinic ZrO₂(-111)", "species": "Ti(NMe2)4 (tetrakis(dimethylamido)titanium), adsorbed whole. Its Ti is bonded to 2 O of the surface; 2 of its N are each bonded to 1 Zr of the surface.", "structure_from": "r²SCAN+rVV10 in our DFT code relaxed it, after a search with a learned potential. It's the lowest structure found in which the adsorbate stays whole, and its reactions, which may lead lower, weren't searched for. In that functional it lies at -3.02 eV from the clean slab and the free adsorbate.", "series": ["Core levels after adsorption of compounds of Ti on bare monoclinic ZrO₂(-111), changing the ligands", "Core levels after adsorption of the compounds M(NMe2)4 on bare monoclinic ZrO₂(-111), changing the central atom M", "Core levels after adsorption of Ti(NMe2)4 on bare oxides, changing the oxide", "Core levels after adsorption of Ti(NMe2)4 on monoclinic ZrO₂(-111), changing how the surface is ended"], "slab": "The slab was cut from the bulk crystal, with 3 trilayers, of which the lowest is held. Its back is bare and relaxed. Here its cell has 72 O, 36 Zr, Ti, 8 C, 4 N and 24 H in all, on 1.33 nm², which makes 0.75 of the added species per nm².", "definition": "A binding energy is the energy that takes one electron out of that atom's core shell, with the other electrons relaxed and the nuclei held, as in the main line of an X-ray photoelectron spectrum (XPS). It counts from the clean face's vacuum level, with the substrate's own lines held where they are on the clean face, as spectra are aligned in practice. A measured spectrum counts from the sample's Fermi level, and so lies several eV lower, so it's the distances between the lines here, the substrate's included, that compare with one. A shift is this line less the other, so that a positive one is a higher binding energy. Its initial-state part is the change in the depth of the shell's Kohn–Sham level without a hole, and its final-state part is the rest, which is negative where the hole is better screened. Satellites, multiplets and vibrations are left out.", "method": "Plane-wave PAW DFT in VASP 6.6.1, in r²SCAN, HSE06 and PBEsol, all on that one structure, with a cutoff of 450 eV, real-space projectors, Gaussian smearing of 0.05 eV, the Γ point, and the Coulomb kernel cut off across the vacuum. The PAW files are O, Zr_sv, Ti_sv, C, N_GW and H. Each energy is the difference of two self-consistent total energies, with and without the hole (ΔSCF). The hole is spherical and has no spin, and the rest of the core is frozen. The runs have no spin. The electron leaves the slab. Our own classical correction turns the thin slab, with a hole in every cell, into a thick solid with one hole. It treats the hole as a charge in a layered dielectric (after Komsa and Pasquarello, Phys. Rev. Lett. 110, 095505, 2013), whose permittivity is the slab's own answer to a field in r²SCAN. With a hole the bands' fillings are held, with few or no empty bands, so VASP's warnings of too few bands and of their order are expected. The energy is minimised until a step gains under 3 meV, or for at most 16 steps (twice, if those still gain over 30), in PBEsol from the ground state's orbitals, and then in each other functional from the last one's. That aims at the state which grows out of the ground state, though where the hole pulls an empty level down, electrons can drift into it. Charges are Bader's, from critic2, and count the hole's own. They're only a rough guide to a shift, since a hole makes its atom's basin swell, and the border between two atoms of one element moves easily. So a species' gain of Bader electrons overstates what the hole draws from the slab, most of all where its atom is bonded to the surface. A bond here is a distance within about 0.4 Å of the sum of two covalent radii.", "scale": "The calculation gives only differences, so each functional is made to match one measured line of each element, which no shift depends on: Ti 2p3/2 at 453.8 eV from the Fermi level in titanium (as given by the X-Ray Data Booklet), with HSE06 made to match r²SCAN on TiCl4 gas instead; N 1s at 405.52 eV in NH3 gas (as given by Jana and Herbert, 2023); C 1s at 290.84 eV in CH4 gas (as given by Wang and Chong, 2025); Zr 3d5/2 at 178.8 eV from the Fermi level in zirconium (as given by the X-Ray Data Booklet), with HSE06 made to match r²SCAN on ZrCl4 gas instead; O 1s at 539.9 eV in H2O gas (as given by Ozaki et al., 2016). ", "known_errors": "Our lab check was on OH, water and small molecules on oxides, half of them on TiO₂. r²SCAN missed 14 measured shifts between two lines of one element in one sample by 0.30 eV on average, or 11% of their mean size (HSE06 by 0.31 eV and PBEsol by 0.29 eV), and by 1.1 at most, and had the right sign in 14 of the 14 of 0.2 eV or more. It missed 4 distances between lines of unlike elements by 0.34 eV on average, or 0.16% (HSE06 by 0.26 eV and PBEsol by 0.53 eV), and by 0.5 at most. That met our own marks. It had no case like this one, with such a species on this sort of substrate, so these values' errors may be larger. A transition metal's own line in a compound is less sure: r²SCAN missed 6 measured shifts of Ti, Cr, Fe and Co between gases by 0.45 eV on average, or 18% (HSE06 by 0.30 eV). The scale of Ti and Zr is set in a metallic crystal, and carries over to other materials less well. On such scales r²SCAN's binding energies of gases were off from measurements by -0.1 to +0.1 eV for Sn, -1.2 to -0.3 eV for Ti, -1.1 to -0.3 eV for Cr, +0.3 to +0.4 eV for Fe and +0.2 to +0.9 eV for Co (at most 0.3%), and no other element was tested. A distance between such a line and another element's has that error too, and shifts between like compounds should be surer. On the molecules by which we chose the PAW files, r²SCAN's shifts differed on average from those of all-electron PySCF, whose whole core relaxes, by 0.09 eV for Ti (3%; 3 molecules; 0.10 eV in the final-state part alone), 0.04 eV for N (1%; 8 molecules; 0.02 eV in the final-state part alone), 0.05 eV for C (1%; 10 molecules; 0.03 eV in the final-state part alone), 0.05 eV for Zr (2%; 4 molecules; 0.05 eV in the final-state part alone) and 0.03 eV for O (2%; 8 molecules; 0.05 eV in the final-state part alone). In tests on a few insulators and semiconductors, a line moved by 0.03 eV on average and 0.16 at most with the holes twice as far apart, at the same coverage (21 holes, in PBEsol); by 0.03 eV on average and 0.10 at most with a thicker slab (9 holes, in PBEsol); by 0.01 eV on average and 0.08 at most with a finer k-mesh (15 holes, in PBEsol); by 0.03 eV on average and 0.13 at most with a cutoff of 600 eV and exact projectors (9 holes, in r²SCAN). Between our thin slabs of one compound, the distance of the substrate's own lines from each other varies by up to about 0.4 eV (0.7 in SrTiO₃). No shift of a surface species from a free molecule was checked against measurements, and such a one also has the error of the face's vacuum level. The lines are for this coverage, and include the field of the species in the other cells. In three PBEsol tests outside metals, a quarter of the coverage moved a line by 0.14 to 0.37 eV, or 14 to 27% of the species' change to the vacuum level. A line also depends on its structure: bonds 0.02 Å shorter moved one molecule's Hf 4f by 0.22 eV.", "substrate": {"about": "Its own lines are of a hole on one atom near the clean slab's middle, which is only 4 Å under its outermost atoms, moved by their initial-state shifts to the mean of that element's atoms there.", "binding_energy_eV": {"Zr 3d5/2": {"r²SCAN": 186.73, "HSE06": 186.76, "PBEsol": 186.43}, "O 1s": {"r²SCAN": 535.15, "HSE06": 535.18, "PBEsol": 535.34}}, "standard_deviation_of_those_atoms'_levels_in_r²SCAN_eV": {"Zr": 0.09, "O": 0.29}, "electronic_permittivity_in_the_slab's_middle_in_r²SCAN": 4.9, "change_of_the_vacuum_level_from_the_clean_face's_in_r²SCAN_eV": -0.7}, "lines": [{"line": "Ti 2p3/2", "atom": "Ti1", "which_is": "Ti in Ti(NMe2)4, bonded to 4 N, and to 2 O of the surface", "atoms_like_it_with_itself": 1, "bond_lengths_ang": {"N": [1.92, 1.95, 2.13, 2.21], "surface O": [2.06, 2.3]}, "height_over_the_clean_face's_outermost_heavy_atom_ang": 1.5, "binding_energy_eV": {"r²SCAN": 461.41, "HSE06": 461.43, "PBEsol": 461.13}, "shifts": [{"from": "free Ti(NMe2)4's Ti bonded to 4 N", "eV": {"r²SCAN": 0.84, "HSE06": 0.86, "PBEsol": 0.83}, "initial-state_part_in_r²SCAN_eV": 1.92, "final-state_part_in_r²SCAN_eV": -1.08}], "in_r²SCAN": {"bader_charge_without_and_with_the_hole_e": [2.14, 1.88], "species'_gain_of_bader_electrons_with_the_hole": 0.34, "correction_for_the_hole's_images_already_included_eV": 2.7}}, {"line": "N 1s", "atom": "N2", "which_is": "N in Ti(NMe2)4, bonded to 2 C and Ti, and to Zr of the surface", "atoms_like_it_with_itself": 2, "bond_lengths_ang": {"C": [1.46, 1.46], "Ti": [2.13], "surface Zr": [2.29]}, "height_over_the_clean_face's_outermost_heavy_atom_ang": 1.4, "binding_energy_eV": {"r²SCAN": 402.63, "HSE06": 402.73, "PBEsol": 402.82}, "shifts": [{"from": "free Ti(NMe2)4's N bonded to 2 C and Ti", "eV": {"r²SCAN": -0.2, "HSE06": -0.17, "PBEsol": -0.18}, "initial-state_part_in_r²SCAN_eV": 0.84, "final-state_part_in_r²SCAN_eV": -1.04}], "in_r²SCAN": {"bader_charge_without_and_with_the_hole_e": [-1.28, -1.22], "species'_gain_of_bader_electrons_with_the_hole": 0.22, "range_of_the_like_atoms'_initial-state_shifts_from_this_one_eV": [0.0, 0.22], "correction_for_the_hole's_images_already_included_eV": 2.61}}, {"line": "C 1s", "atom": "C3", "which_is": "C in Ti(NMe2)4, bonded to 3 H and N", "atoms_like_it_with_itself": 7, "bond_lengths_ang": {"H": [1.09, 1.1, 1.1], "N": [1.46]}, "height_over_the_clean_face's_outermost_heavy_atom_ang": 2.1, "binding_energy_eV": {"r²SCAN": 290.31, "HSE06": 290.33, "PBEsol": 290.27}, "shifts": [{"from": "free Ti(NMe2)4's C bonded to 3 H and N (the mean of 8 such atoms, at 290.83 eV in r²SCAN, which lie from 290.77 to 290.88)", "eV": {"r²SCAN": -0.52, "HSE06": -0.52, "PBEsol": -0.53}, "initial-state_part_in_r²SCAN_eV": 0.59, "final-state_part_in_r²SCAN_eV": -1.11}], "in_r²SCAN": {"bader_charge_without_and_with_the_hole_e": [0.33, -0.77], "species'_gain_of_bader_electrons_with_the_hole": 0.15, "range_of_the_like_atoms'_initial-state_shifts_from_this_one_eV": [-0.13, 0.2], "correction_for_the_hole's_images_already_included_eV": 2.67}}, {"line": "C 1s", "atom": "C4", "which_is": "C in Ti(NMe2)4, bonded to 3 H and N", "atoms_like_it_with_itself": 1, "bond_lengths_ang": {"H": [1.09, 1.1, 1.11], "N": [1.45]}, "height_over_the_clean_face's_outermost_heavy_atom_ang": 1.2, "binding_energy_eV": {"r²SCAN": 290.65, "HSE06": 290.7, "PBEsol": 290.58}, "shifts": [{"from": "free Ti(NMe2)4's C bonded to 3 H and N (the mean of 8 such atoms, at 290.83 eV in r²SCAN, which lie from 290.77 to 290.88)", "eV": {"r²SCAN": -0.18, "HSE06": -0.15, "PBEsol": -0.22}, "initial-state_part_in_r²SCAN_eV": 1.22, "final-state_part_in_r²SCAN_eV": -1.4}], "in_r²SCAN": {"bader_charge_without_and_with_the_hole_e": [0.39, -0.78], "species'_gain_of_bader_electrons_with_the_hole": 0.17, "correction_for_the_hole's_images_already_included_eV": 2.56}}, {"line": "N 1s", "atom": "N5", "which_is": "N in Ti(NMe2)4, bonded to 2 C and Ti", "atoms_like_it_with_itself": 2, "bond_lengths_ang": {"C": [1.44, 1.45], "Ti": [1.95]}, "height_over_the_clean_face's_outermost_heavy_atom_ang": 2.5, "binding_energy_eV": {"r²SCAN": 402.45, "HSE06": 402.47, "PBEsol": 402.67}, "shifts": [{"from": "free Ti(NMe2)4's N bonded to 2 C and Ti", "eV": {"r²SCAN": -0.38, "HSE06": -0.43, "PBEsol": -0.33}, "initial-state_part_in_r²SCAN_eV": 0.74, "final-state_part_in_r²SCAN_eV": -1.12}], "in_r²SCAN": {"bader_charge_without_and_with_the_hole_e": [-1.22, -1.18], "species'_gain_of_bader_electrons_with_the_hole": 0.22, "range_of_the_like_atoms'_initial-state_shifts_from_this_one_eV": [0.0, 0.27], "correction_for_the_hole's_images_already_included_eV": 2.73}}, {"line": "Zr 3d5/2", "atom": "Zr6", "which_is": "surface Zr bonded to 6 O, and to N of the species", "atoms_like_it_with_itself": 2, "bond_lengths_ang": {"O": [2.09, 2.1, 2.17, 2.19, 2.19, 2.33], "species N": [2.29]}, "height_over_the_clean_face's_outermost_heavy_atom_ang": -0.9, "binding_energy_eV": {"r²SCAN": 186.42, "HSE06": 186.44, "PBEsol": 186.11}, "shifts": [{"from": "the substrate's own line", "eV": {"r²SCAN": -0.31, "HSE06": -0.32, "PBEsol": -0.31}, "initial-state_part_in_r²SCAN_eV": -0.27, "final-state_part_in_r²SCAN_eV": -0.04}], "in_r²SCAN": {"bader_charge_without_and_with_the_hole_e": [2.63, 2.65], "range_of_the_like_atoms'_initial-state_shifts_from_this_one_eV": [0.0, 0.18], "correction_for_the_hole's_images_already_included_eV": 2.42}}, {"line": "O 1s", "atom": "O7", "which_is": "surface O bonded to 3 Zr, and to Ti of the species", "atoms_like_it_with_itself": 1, "bond_lengths_ang": {"Zr": [2.17, 2.32, 2.33], "species Ti": [2.3]}, "height_over_the_clean_face's_outermost_heavy_atom_ang": -0.4, "binding_energy_eV": {"r²SCAN": 534.9, "HSE06": 534.92, "PBEsol": 535.07}, "shifts": [{"from": "the substrate's own line", "eV": {"r²SCAN": -0.25, "HSE06": -0.26, "PBEsol": -0.27}, "initial-state_part_in_r²SCAN_eV": -0.15, "final-state_part_in_r²SCAN_eV": -0.1}], "in_r²SCAN": {"bader_charge_without_and_with_the_hole_e": [-1.37, -0.84], "correction_for_the_hole's_images_already_included_eV": 2.44}}, {"line": "O 1s", "atom": "O8", "which_is": "surface O bonded to 2 Zr, and to Ti of the species", "atoms_like_it_with_itself": 1, "bond_lengths_ang": {"Zr": [2.09, 2.19], "species Ti": [2.06]}, "height_over_the_clean_face's_outermost_heavy_atom_ang": 0.1, "binding_energy_eV": {"r²SCAN": 534.49, "HSE06": 534.48, "PBEsol": 534.69}, "shifts": [{"from": "the substrate's own line", "eV": {"r²SCAN": -0.66, "HSE06": -0.7, "PBEsol": -0.65}, "initial-state_part_in_r²SCAN_eV": -0.57, "final-state_part_in_r²SCAN_eV": -0.09}], "in_r²SCAN": {"bader_charge_without_and_with_the_hole_e": [-1.28, -0.81], "correction_for_the_hole's_images_already_included_eV": 2.47}}], "agreement_of_the_functionals": {"shifts_whose_sign_they_agree_on": 8, "shifts_whose_sign_they_disagree_on": 0, "their_mean_span": "0.04 eV, or 10% of the shifts' mean size"}, "clean_face's_top_atoms'_binding_energies_in_r²SCAN_eV": ["O bonded to 2 Zr, 0.0 Å deep: 534.21", "Zr bonded to 6 O, 1.4 Å deep: 186.75", "O bonded to 3 Zr, 0.4 Å deep: 534.88", "Zr bonded to 7 O, 1.4 Å deep: 186.50", "O bonded to 4 Zr, 2.1 Å deep: 535.05", "O bonded to 3 Zr, 0.9 Å deep: 534.73", "O bonded to 3 Zr, 2.5 Å deep: 534.99"], "structure": {"about": "In Å, with z along the outward normal. The atoms with lines are numbered, and the rest of the species and the slab's nearest atoms follow.", "cell_ang": [[11.97, 0.0, 0.0], [-4.981, 11.115, 0.0], [0.0, 0.0, 24.0]], "atoms": ["Ti1 0.00 0.00 0.00", "N2 -0.52 2.06 -0.14", "C3 0.41 2.97 0.53", "C4 1.71 -2.43 -0.32", "N5 -1.64 -0.41 0.98", "Zr6 -0.14 1.96 -2.39", "O7 -1.26 -0.03 -1.93", "O8 1.32 0.64 -1.44", "N 0.30 -2.14 -0.47", "C -0.37 -3.09 0.43", "H 2.02 -2.44 0.73", "H 1.95 -3.46 -0.67", "H 2.35 -1.69 -0.81", "H -0.08 -4.12 0.17", "H -1.45 -3.03 0.36", "H -0.08 -2.94 1.47", "C -1.89 0.05 2.33", "C -2.85 -0.98 0.45", "H -2.01 -0.79 3.03", "H -1.08 0.68 2.70", "H -2.82 0.63 2.39", "H -2.70 -1.52 -0.49", "H -3.63 -0.21 0.27", "H -3.30 -1.71 1.14", "C 2.64 0.57 1.29", "N 1.31 0.02 1.41", "C 1.18 -0.67 2.68", "H 2.79 1.02 0.31", "H 3.40 -0.23 1.41", "H 2.84 1.31 2.07", "H 0.23 -1.19 2.77", "H 1.99 -1.40 2.81", "H 1.26 0.04 3.52", "C -1.87 2.44 0.24", "H -2.62 1.82 -0.28", "H -2.04 2.32 1.31", "H -2.08 3.49 -0.01", "H 1.44 2.76 0.24", "H 0.20 4.02 0.26", "H 0.33 2.88 1.62", "Zr 2.55 0.08 -3.04", "O 1.28 3.50 -2.40", "O 0.93 1.12 -3.99", "O -1.92 1.91 -3.64", "Zr -3.15 0.34 -2.92", "O -1.20 3.85 -2.12", "Zr -0.63 -2.16 -2.60", "Zr 2.49 -3.36 -3.02", "O 1.32 -1.56 -3.04", "O 0.56 -3.95 -2.65", "O -1.89 -3.75 -1.99", "O -2.68 -1.66 -3.42", "O -4.84 -2.78 -1.54", "O -4.17 4.67 -1.55", "O 4.40 -3.77 -2.12", "O 4.41 0.03 -1.97", "O -4.30 2.15 -2.68", "O -5.08 -0.18 -2.42", "Zr -5.72 5.53 -2.46", "Zr -3.11 3.84 -3.01", "O 3.75 -1.77 -3.69", "Zr 0.01 5.35 -2.74", "O 3.59 2.02 -3.48", "Zr -3.73 -3.59 -2.98"]}, "run_times": ["the ground state of a slab in VASP, in PBEsol and then r²SCAN and then HSE06, with its answer to a field (145 atoms): 3,332 s on 16 vCPUs (Intel Xeon).", "a core hole of a slab in VASP, in PBEsol and then r²SCAN and then HSE06, 8 runs (145 atoms): 1,943 to 2,738 s each on 16 vCPUs (AMD EPYC, Intel Xeon)."]}